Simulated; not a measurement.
{"formula": "TiIn2", "space_group": "P4/mmm", "property": "magnetic ordering temperature, exchange couplings and magnons", "method": {"name": "r²SCAN linear response, with a classical Monte Carlo", "program": "The DFT code and UppASD 6.0.2"}, "notes": ["The spins are turned slightly, with all the electrons free to relax, and the energy is mapped on E = −Σ J e·e over pairs of unit vectors, so a positive J favours parallel spins.", "The model leaves out anisotropy, which can hold a collinear order against a small gain.", "The Curie–Weiss temperature is much rougher than an ordering temperature, and can have the wrong sign where couplings compete.", "A coupling's neighbours are the number of such pairs that an atom of its first site has, on average.", "The remaining notes are on the crystal's structure and ground state.", "r²SCAN can give a metal moments that are too large, or that the real one lacks, and can choose the wrong order."], "caution": "Some of these results are doubtful; see the notes after them.", "structure": {"cell": {"a": 3.037, "c": 7.106}, "sites": [["Ti", "1a", 0, 0, 0], ["In", "2h", 0.5, 0.5, 0.2982]], "relaxed_in": "r²SCAN", "starting_structure": "a calculated one from the Alexandria database"}, "values": {"curie_temperature_K": null, "mean_field_temperature_K": null, "curie_weiss_temperature_K": 271, "model_keeps_the_order": false, "magnon_bandwidth_meV": null, "mean_spins_with_what_they_induce_μB": {"Ti": 1.18}, "chief_couplings": [{"pair": "Ti–Ti", "distance_Å": 3.04, "neighbours": 4, "J_meV": 20.3}, {"pair": "Ti–Ti", "distance_Å": 4.3, "neighbours": 4, "J_meV": -7.9}, {"pair": "Ti–Ti", "distance_Å": 6.07, "neighbours": 4, "J_meV": 5.3}, {"pair": "Ti–Ti", "distance_Å": 6.79, "neighbours": 8, "J_meV": -2.1}, {"pair": "Ti–Ti", "distance_Å": 7.73, "neighbours": 8, "J_meV": 1.7}, {"pair": "Ti–Ti", "distance_Å": 12.15, "neighbours": 4, "J_meV": 2.5}]}, "ground_state": {"method": "r²SCAN", "program": "dft", "energy_above_hull_meV_per_atom": 62, "magnetic_order": "ferromagnetic"}, "notes_on_the_results": {"notes": ["In this calculation it is a metal.", "All of one atom's couplings add up to: Ti +70.1 meV. The model fades them out between 12 and 24 Å, and each sum is of the faded ones, though the chief couplings are given whole.", "Cooled in UppASD, the model ends in another collinear order, 4.4 meV per spin below this order. That gain is 11.1% of the cooled state's energy. In that state the Ti–Ti pairs at 3.04 Å that are parallel in this order have a mean cosine of 0.00, and the Ti–Ti pairs at 4.30 Å that are parallel in this order have a mean cosine of −1.00.", "In a classical Monte Carlo (UppASD) the cooled state orders at 175 K, against 305 K in mean field. Since that state isn't the collinear order that was calculated, neither of its temperatures is given as a value. Couplings from small turns may not hold so far from the calculated order, so they suggest only that turning some spins would lower it. In one direction its order has next to no stiffness, since its layers or chains are hardly coupled or since couplings cancel, and a lone layer or chain of such spins never quite orders. So the Monte Carlo's figure is only an estimate: the temperature at which the order spreads across the finite sample that was simulated, or across one of its layers. Whether and where the real crystal orders would depend on its anisotropy and on quantum fluctuations, which are left out.", "The response is on a k-mesh of 1,792 points, with a smearing of 0.1 eV.", "A metal's distant couplings converge slowly. In our test on 142 metals of up to 16 atoms, by the force theorem, a k-mesh 1.5 times as fine, with the couplings faded out by 36 Å, changed the mean-field temperature by a median 1%. It changed those stiffnesses and magnon speeds that we would give as values by a median 3%, and one in ten by over 14%, and it reversed the order's stability against small turns in 9 of the metals."]}, "run_times": {"this_property": ["r²SCAN single point (3 atoms, 256 k-points, spin-polarised, light settings): 6 s on 4 vCPUs (Intel Xeon).", "r²SCAN single point with exchange couplings (3 atoms, 1,792 k-points, spin-polarised): 8.9 min on 4 vCPUs (Intel Xeon).", "UppASD, classical Heisenberg Monte Carlo temperature scan with the model's ground state (1 spin and 447 couplings per cell, supercells of some thousands of spins): 7.3 min on 2 vCPUs (Intel Xeon).", "Together these used 50 vCPU-minutes."]}}